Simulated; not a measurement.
{"formula": "Cu2MnGaSe4", "space_group": "I-4", "property": "relaxed structure and formation energy", "method": {"name": "r²SCAN", "program": "dft", "known_error": "On magnetic metals in our tests, it missed measured formation enthalpies by 0.08 eV per atom and volumes by 2% on average. Its competing phases and elements may have used any of our builds. Put on one zero, their energies agreed within 0.13 meV per atom in nine of ten, but about one magnetic run in fifty ended in another state."}, "notes": ["A learned potential took the relaxation's first steps, and DFT finished it. No distortion of lower symmetry was looked for, except any that an order of spins or orbitals brings, so the crystal may be unstable against one.", "The hull is built from a list of measured and predicted phases of these elements, in the same method. Most of those were relaxed by a learned potential and then loosely by DFT, which in a few left the potential's cell as it was.", "In our tests the cohesive energies of 22 transition metals missed by 0.4 eV per atom on average, and a compound carries its elements' errors in proportion.", "The states at the Fermi level are averaged over about 0.1 eV.", "A label such as Cu1 counts that element's sites, in the structure's order.", "Our list of phases has no other structure of this formula, so none was compared.", "The relaxed crystal is itself among the listed phases, one from the Materials Project.", "Without a U, r²SCAN can turn an insulating sulfide or selenide with moments into a metal, as r²SCAN did GaV₄S₈ in our tests, though most such metals had no gap in HSE06 either.", "r²SCAN can give a metal moments that are too large, or that the real one lacks, and can choose the wrong order."], "caution": "Some of these results are doubtful; see the notes after them.", "structure": {"cell": {"a": 5.594, "c": 11.277}, "sites": [["Cu", "2a", 0, 0, 0], ["Cu", "2c", 0, 0.5, 0.25], ["Mn", "2b", 0, 0, 0.5], ["Ga", "2d", 0, 0.5, 0.75], ["Se", "8g", 0.2413, 0.2446, 0.1272]], "relaxed_in": "r²SCAN", "before_relaxation": {"source": "a calculated one from the Materials Project", "space_group": "I-4", "cell": {"a": 5.615, "c": 11.373}, "sites": [["Cu", "2a", 0, 0, 0], ["Cu", "2c", 0, 0.5, 0.25], ["Mn", "2b", 0, 0, 0.5], ["Ga", "2d", 0, 0.5, 0.75], ["Se", "8g", 0.2429, 0.2483, 0.1255]]}}, "values": {"formation_energy_eV_per_atom": -0.571, "energy_above_hull_meV_per_atom": 11, "cohesive_energy_eV_per_atom": 3.57, "band_gap_eV": 0.0, "states_at_fermi_level_per_eV_per_atom": 0.38, "unenhanced_sommerfeld_coefficient_mJ_per_K2_per_mol_of_atoms": 0.91, "density_g_per_cm3": 5.34, "volume_Å3_per_atom": 22.06, "magnetic_order": "ferromagnetic", "kind_of_order_is_decided_in_this_method": true, "net_moment_μB_per_formula_unit": 4.0, "dimensions_of_bonding": 3, "is_polar": false, "nearest_neighbours_Å": {"Cu–Se": 2.4, "Ga–Se": 2.43, "Mn–Se": 2.49}, "neighbours": {"Cu1": "4 Se at 2.40 Å [CuSe₄ tetrahedron]", "Cu2": "4 Se at 2.40 Å [CuSe₄ tetrahedron]", "Mn": "4 Se at 2.49 Å [MnSe₄ tetrahedron]", "Ga": "4 Se at 2.43 Å [GaSe₄ tetrahedron]", "Se": "2 Cu at 2.40 Å, 1 Ga at 2.43 Å and 1 Mn at 2.49 Å"}, "shortest_distances_of_other_pairs_Å": {"Cu–Mn": 3.96, "Cu–Ga": 3.96, "Cu–Cu": 3.97, "Mn–Ga": 3.97}, "lowest_mixture_of_other_formulas": [{"formula": "Cu2GaSe3", "space_group": "Cc", "share_of_atoms": 0.75, "formation_energy_eV_per_atom": -0.463, "structure_is_from": "OQMD"}, {"formula": "MnSe", "space_group": "F-43m", "share_of_atoms": 0.25, "formation_energy_eV_per_atom": -0.94, "structure_is_from": "the Materials Project"}], "energy_above_that_mixture_meV_per_atom": 11}, "notes_on_the_results": {"notes": ["Through its 4 Se, each Cu shares corners with 4 Cu (Cu–Se–Cu 112°), 4 Mn and 4 Ga. Through its 4 Se, Mn shares corners with 8 Cu and 4 Ga. Through its 4 Se, Ga shares corners with 8 Cu and 4 Mn.", "The formation energy is relative to fcc Cu, antiferromagnetic δ-Mn (lower in r²SCAN than its usual form), α-Ga and trigonal Se.", "The MnSe in the mixture lies 40 meV per atom below its usual form, which is in space group Fm-3m (COD 1541251).", "The Mn ions lie on a symmetry axis and, by a rough count from the net moment, may have their d level partly filled. Uniform strains that split it led to no clearly lower state, but no run started from a Jahn–Teller distortion that alternates from ion to ion. So r²SCAN could have missed a gap that needs such a distortion, or an order of the orbitals or charges."]}, "run_times": {"relaxation_and_ground_state": ["r²SCAN single point, 6 runs (8 atoms, spin-polarised): from 18 s (4×4×4 k-mesh) to 27 s (256 k-points, light settings) on 4 vCPUs (AMD EPYC), summing to 2.3 min.", "r²SCAN single point, 7 runs (spin-polarised): from 16 s (8 atoms, 8×8×8 k-mesh, light settings) to 2.5 min (32 atoms, 128 k-points, light settings) on 16 vCPUs (AMD EPYC), summing to 6.4 min.", "r²SCAN relaxation, 2 runs (spin-polarised): 22 s (8 atoms, 245 k-points, 5 steps) and 72 s (16 atoms, 128 k-points, 4 steps) on 16 vCPUs (AMD EPYC).", "r²SCAN single point with band energies, 2 runs (8 atoms, 600 k-points, spin-polarised): 19 s (bands at 6 k-points) and 34 s (bands at 168 k-points) on 16 vCPUs (AMD EPYC).", "Together these used 2.5 vCPU-hours."]}}